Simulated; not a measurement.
{"formula": "KCo2MnCl8", "space_group": "R-3", "property": "band gap", "method": {"name": "HSE06, without phonons or spin–orbit coupling", "program": "The DFT code, with its own PAW data", "known_error": "In our tests on 44 magnetic insulators of 3d metals, HSE06 missed the measured gap, mostly an edge of absorption, by 0.7 eV on average, and was usually too wide."}, "notes": ["HSE06 can hold up moments and open a false gap in a compound that is really a metal, as many with one d electron or a mixed valence are.", "The remaining notes are on the crystal's structure and ground state.", "r²SCAN+U+rVV10 can choose the wrong magnetic order, or give one to a crystal that really has none."], "caution": "The crystal's structure or ground state is in some doubt; see the notes after the results.", "structure": {"cell": {"a": 6.14, "c": 26.361}, "sites": [["K", "3a", 0, 0, 0], ["Co", "6c", 0, 0, 0.2454], ["Mn", "3b", 0, 0, 0.5], ["Cl", "6c", 0, 0, 0.3289], ["Cl", "18f", -0.0211, 0.3137, 0.4459]], "relaxed_in": "r²SCAN+U+rVV10 (U = 2.3 eV on Co and 1.7 eV on Mn)", "starting_structure": "a calculated one from the Alexandria database"}, "values": {"band_gap_eV": 0.31, "gap_type": null, "least_direct_gap_eV": null, "sizes_of_the_largest_moments_within_atomic_spheres_μB": {"Mn": 4.17, "Co": 2.66, "Cl": 0.13}}, "ground_state": {"method": "r²SCAN+U+rVV10", "program": "dft", "energy_above_hull_meV_per_atom": 92, "band_gap_eV": 0.0, "magnetic_order": "ferrimagnetic"}, "notes_on_the_results": {"notes": ["By itself the majority spin has a gap of 4.40 eV, and the minority spin one of 0.31.", "The band edges were sought over the whole zone, but the least direct gap wasn't.", "HSE06's state is the lowest that the DFT code found in a search among other orbitals, spin states and valences, in the ground state's cell and magnetic order.", "It lies 7.0 meV per atom below the state that HSE06 reaches without a search, which has no gap.", "Its electrons have less symmetry than the structure, which wasn't relaxed in that state.", "A distortion would probably widen the gap.", "The search can miss a lower state, and doesn't try orders of the charges or orbitals that need a larger cell.", "The gap is from a k-mesh of 49 points, and changes by under 1% on one of 200.", "The remaining notes are on the crystal's structure and ground state.", "The Mn ions lie on a symmetry axis and, by a rough count from the net moment, may have their d level partly filled. Uniform strains that split it led to no clearly lower state, but no run started from a Jahn–Teller distortion that alternates from ion to ion. So r²SCAN+U+rVV10 could have missed a gap that needs such a distortion, or an order of the orbitals or charges.", "The ground state's Fermi level lies about 0.2 eV below a gap of about 2.8 eV, with 1 hole between them for every 12 atoms.", "The crystal comes out as a metal with its U, which suits insulators: a U favours moments, and an order of charges or orbitals that would open a gap can be missed."]}, "run_times": {"this_property": ["HSE06 single point (12 atoms, 49 k-points, spin-polarised): 19 s on 16 vCPUs (Intel Xeon).", "HSE06 search for a lower state of the electrons (12 atoms, 49 k-points, spin-polarised): 9.9 min on 16 vCPUs (Intel Xeon).", "HSE06 single point with a search for the band edges (12 atoms, 49 k-points, spin-polarised): 32 s on 16 vCPUs (Intel Xeon).", "HSE06 single point with a search for the band edges, on a denser k-mesh (12 atoms, 200 k-points, spin-polarised): 3.2 min on 16 vCPUs (Intel Xeon).", "Together these used 3.7 vCPU-hours."]}}